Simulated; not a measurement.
{"material": "amorphous Y₀.₇Si₀.₃O₁N₀.₄₃ on InGaAs₂", "family": "amorphous insulators on silicon, germanium and other cubic channels", "design": {"channel": "InGaAs2", "host": "Y", "guest": "Si", "share": 0.3, "nitrogen": 0.3}, "what": "one cell of amorphous Y₀.₇Si₀.₃O₁N₀.₄₃", "formula": "Y31N19O44Si13", "method": "Quenched from the melt with the learned potential PET-MAD, which also gave the vibrations, and relaxed with its cell in r²SCAN (our DFT code). The gap with vibrations is from one snapshot, so its difference from the gap at rest is noisy. A gap is at Γ. It passes over one filled level for every 20 anions, and up to as many empty ones that are spread over fewer than ten atoms. The optical permittivity is from r²SCAN in VASP.", "check_against_measurements": {"summary": "This method failed its check, against internal photoemission from one group on 12 channels and photoemission from seven groups on silicon. Between channels, a change in the insulator's conduction edge over the channel's valence edge was 0.68 eV off (root mean square), where 0.5 was allowed and predicting no change gives 0.70. A change of insulator was 0.69 eV off for electrons, against 0.64, and 0.87 for holes, against 0.92. Without silica, both were about twice as far off as predicting no change. Against internal photoemission, the conduction edges of insulators other than silica lay 0.5 eV too low on silicon, on average, and 0.5 eV too high on germanium. Barriers for holes were 0.7 eV too high on average, and Al₂O₃'s and HfO₂'s on silicon 0.9 to 2.3 eV too high. Nine of the alloy channels weren't compared, SiGe among them. The channel's gap, which the barrier for electrons subtracts, is unchecked, as are the density, the permittivity and the bonds.", "properties": {}}, "caveats": ["By our own rule, a cell is partly crystallised if its cations' strongest Bragg peak is over half a perfect crystal's. Glassy ones have 0.15 to 0.4 of it, and some lie between.", "The hybrid's gaps of these glasses can miss those of real films by about 2 eV either way. Silica's is 9.9 eV against a measured 8.9 (Afanas'ev and Stesmans, 2000)."], "quench_ps": 13.8, "partly_crystallised": false, "density_g_cm3": 4.644, "optical_permittivity_zz": 4.056, "gap_ev": {"r2scan": 3.719, "hse06": 4.558, "dielectric_dependent_pbe0": 5.263, "dielectric_dependent_pbe0_with_vibrations": 5.106}, "cations": {"Si": {"anions_around": 4.077, "median_bond_angstrom": 1.704}, "Y": {"anions_around": 6.581, "median_bond_angstrom": 2.364}}, "largest_force_left_ev_angstrom": 0.047, "structure_from_learned_potential": {"lattice_angstrom": [[11.381, 0.0, 0.0], [0.0, 11.381, 0.0], [0.0, 0.0, 11.381]], "sites_fractional": [["O", 0.8938, 0.2158, 0.3545], ["O", 0.6013, 0.3913, 0.353], ["N", 0.9298, 0.5407, 0.6629], ["Y", 0.1451, 0.9579, 0.8888], ["N", 0.283, 0.7343, 0.2518], ["N", 0.586, 0.8166, 0.6511], ["Y", 0.1005, 0.4326, 0.9604], ["Y", 0.005, 0.8332, 0.5883], ["Y", 0.5936, 0.3047, 0.5243], ["O", 0.9781, 0.2717, 0.8989], ["Y", 0.7421, 0.6893, 0.1249], ["O", 0.7824, 0.925, 0.6823], ["N", 0.4099, 0.9043, 0.5058], ["Y", 0.2274, 0.7097, 0.7701], ["Y", 0.8771, 0.351, 0.732], ["O", 0.2809, 0.3155, 0.5913], ["Si", 0.3695, 0.2035, 0.3035], ["Y", 0.3603, 0.1794, 0.0045], ["O", 0.4788, 0.8643, 0.218], ["O", 0.5149, 0.6325, 0.1939], ["Si", 0.905, 0.3023, 0.4714], ["Si", 0.5012, 0.7871, 0.5284], ["Y", 0.6088, 0.5798, 0.3803], ["O", 0.6442, 0.1061, 0.2489], ["N", 0.269, 0.0829, 0.5782], ["N", 0.5994, 0.1229, 0.6866], ["Y", 0.1021, 0.4617, 0.5609], ["O", 0.5662, 0.1793, 0.0105], ["O", 0.5437, 0.8474, 0.9373], ["N", 0.7291, 0.3494, 0.8545], ["Si", 0.8104, 0.6206, 0.6175], ["O", 0.9775, 0.0025, 0.2564], ["O", 0.7848, 0.3169, 0.5435], ["O", 0.6989, 0.5479, 0.5571], ["Y", 0.0745, 0.1091, 0.3791], ["N", 0.4583, 0.6465, 0.5162], ["Si", 0.3993, 0.863, 0.9507], ["N", 0.8415, 0.1428, 0.7058], ["O", 0.8303, 0.765, 0.965], ["Si", 0.2669, 0.9473, 0.5119], ["N", 0.0125, 0.2493, 0.5691], ["O", 0.7699, 0.5821, 0.2748], ["O", 0.3794, 0.1598, 0.802], ["Y", 0.5519, 0.2673, 0.8201], ["Y", 0.5269, 0.9945, 0.3715], ["Si", 0.054, 0.1921, 0.0015], ["Si", 0.3077, 0.2075, 0.5012], ["N", 0.1793, 0.1484, 0.9376], ["O", 0.0478, 0.8012, 0.7755], ["O", 0.2092, 0.4976, 0.4027], ["Y", 0.2609, 0.6726, 0.4501], ["O", 0.9692, 0.02, 0.522], ["Y", 0.4377, 0.0026, 0.7003], ["Y", 0.2108, 0.4053, 0.2401], ["O", 0.0637, 0.0567, 0.7274], ["O", 0.0473, 0.5177, 0.2017], ["O", 0.9649, 0.0785, 0.0107], ["Y", 0.5632, 0.6042, 0.69], ["N", 0.3213, 0.8712, 0.8246], ["O", 0.155, 0.3903, 0.7798], ["O", 0.1151, 0.6223, 0.9204], ["O", 0.9538, 0.4246, 0.4117], ["Y", 0.9218, 0.9047, 0.095], ["Si", 0.9688, 0.1133, 0.6354], ["O", 0.4096, 0.3728, 0.9136], ["O", 0.7449, 0.886, 0.1897], ["O", 0.2332, 0.5781, 0.6362], ["O", 0.7393, 0.9929, 0.9615], ["Y", 0.1946, 0.2001, 0.7421], ["O", 0.0654, 0.6896, 0.4715], ["Si", 0.759, 0.4282, 0.9784], ["Y", 0.6079, 0.2838, 0.1869], ["O", 0.1235, 0.8696, 0.0607], ["O", 0.9506, 0.7308, 0.18], ["Y", 0.9447, 0.6282, 0.342], ["O", 0.3756, 0.7403, 0.0398], ["N", 0.2347, 0.2301, 0.3654], ["O", 0.3879, 0.0768, 0.243], ["Y", 0.9342, 0.6523, 0.8471], ["Y", 0.9209, 0.3676, 0.2079], ["O", 0.2593, 0.5035, 0.0779], ["N", 0.7724, 0.3255, 0.0904], ["Y", 0.3375, 0.4419, 0.7327], ["N", 0.4474, 0.1944, 0.4349], ["Y", 0.4392, 0.5392, 0.0023], ["O", 0.519, 0.4022, 0.673], ["O", 0.657, 0.5299, 0.0116], ["O", 0.4089, 0.603, 0.8198], ["O", 0.6128, 0.8073, 0.431], ["O", 0.3959, 0.2979, 0.1962], ["Y", 0.7054, 0.8447, 0.8382], ["Si", 0.417, 0.7376, 0.1888], ["Y", 0.5877, 0.9908, 0.0824], ["Si", 0.7285, 0.0635, 0.6437], ["O", 0.8909, 0.4969, 0.9636], ["Si", 0.7109, 0.8533, 0.5563], ["N", 0.3754, 0.9845, 0.0299], ["Y", 0.8043, 0.0258, 0.3278], ["O", 0.7503, 0.6618, 0.7502], ["N", 0.8244, 0.7487, 0.5341], ["O", 0.2047, 0.8404, 0.5852], ["Y", 0.1388, 0.6743, 0.1132], ["Y", 0.8002, 0.1693, 0.9375], ["O", 0.2026, 0.9597, 0.3832], ["Y", 0.2634, 0.9309, 0.1925], ["N", 0.7069, 0.0016, 0.4995], ["N", 0.0758, 0.2858, 0.1175]]}, "structure_after_r2scan": {"lattice_angstrom": [[11.417, 0.15, -0.242], [0.15, 11.484, -0.171], [-0.242, -0.171, 11.168]], "sites_fractional": [["O", 0.8879, 0.2204, 0.3471], ["O", 0.5993, 0.4126, 0.3397], ["N", 0.9221, 0.5365, 0.6664], ["Y", 0.1417, 0.957, 0.8807], ["N", 0.2901, 0.7367, 0.2606], ["N", 0.5867, 0.8159, 0.6539], ["Y", 0.0927, 0.4309, 0.967], ["Y", 0.999, 0.832, 0.5913], ["Y", 0.5957, 0.344, 0.5128], ["O", 0.9804, 0.2647, 0.893], ["Y", 0.7098, 0.7019, 0.1113], ["O", 0.8004, 0.909, 0.6828], ["N", 0.4062, 0.9088, 0.5073], ["Y", 0.2281, 0.6961, 0.7984], ["Y", 0.8782, 0.3517, 0.7348], ["O", 0.273, 0.3191, 0.5924], ["Si", 0.3762, 0.2108, 0.3036], ["Y", 0.3647, 0.1812, 0.0039], ["O", 0.4776, 0.8686, 0.2214], ["O", 0.5205, 0.6406, 0.1902], ["Si", 0.9026, 0.3047, 0.4683], ["Si", 0.4956, 0.789, 0.5294], ["Y", 0.6198, 0.5994, 0.3774], ["O", 0.6461, 0.1101, 0.26], ["N", 0.2627, 0.0908, 0.5665], ["N", 0.6204, 0.0712, 0.7531], ["Y", 0.0953, 0.4782, 0.5646], ["O", 0.5686, 0.1791, 0.0149], ["O", 0.5559, 0.8239, 0.9563], ["N", 0.7263, 0.3399, 0.8457], ["Si", 0.802, 0.6151, 0.6184], ["O", 0.9696, 0.0176, 0.2477], ["O", 0.783, 0.3184, 0.5389], ["O", 0.6872, 0.5395, 0.5615], ["Y", 0.0769, 0.1181, 0.371], ["N", 0.4553, 0.65, 0.5183], ["Si", 0.4104, 0.857, 0.9498], ["N", 0.8405, 0.1384, 0.6994], ["O", 0.8258, 0.7611, 0.9721], ["Si", 0.263, 0.9559, 0.4971], ["N", 0.0081, 0.2441, 0.567], ["O", 0.768, 0.6028, 0.2608], ["O", 0.378, 0.1652, 0.7921], ["Y", 0.552, 0.2577, 0.82], ["Y", 0.527, 1.0, 0.3786], ["Si", 0.0596, 0.1855, 0.9952], ["Si", 0.3087, 0.2138, 0.4999], ["N", 0.1849, 0.1441, 0.9306], ["O", 0.0508, 0.7959, 0.7769], ["O", 0.2027, 0.5042, 0.4027], ["Y", 0.2575, 0.6757, 0.4584], ["O", 0.9568, 0.0193, 0.5034], ["Y", 0.4356, 0.9956, 0.7087], ["Y", 0.2126, 0.4062, 0.2411], ["O", 0.0627, 0.0495, 0.712], ["O", 0.0422, 0.5146, 0.1896], ["O", 0.9774, 0.0684, 0.9928], ["Y", 0.5546, 0.6071, 0.6991], ["N", 0.3302, 0.8601, 0.8181], ["O", 0.1505, 0.392, 0.7833], ["O", 0.1074, 0.6181, 0.9299], ["O", 0.9501, 0.4246, 0.4112], ["Y", 0.9233, 0.905, 0.0955], ["Si", 0.9627, 0.1104, 0.6228], ["O", 0.4178, 0.3655, 0.9226], ["O", 0.7454, 0.886, 0.199], ["O", 0.2369, 0.5811, 0.6477], ["O", 0.7517, 0.9894, 0.9795], ["Y", 0.1854, 0.2008, 0.7334], ["O", 0.0571, 0.6723, 0.4912], ["Si", 0.7564, 0.424, 0.971], ["Y", 0.6164, 0.2837, 0.1842], ["O", 0.1312, 0.8694, 0.0524], ["O", 0.9827, 0.7498, 0.2012], ["Y", 0.9452, 0.6305, 0.3343], ["O", 0.3691, 0.7475, 0.0431], ["N", 0.2396, 0.2361, 0.3587], ["O", 0.3957, 0.0851, 0.2375], ["Y", 0.9295, 0.6512, 0.8501], ["Y", 0.9254, 0.3623, 0.2044], ["O", 0.261, 0.5017, 0.081], ["N", 0.7738, 0.3276, 0.086], ["Y", 0.3356, 0.4338, 0.7425], ["N", 0.4522, 0.2048, 0.4439], ["Y", 0.4403, 0.5313, 0.0145], ["O", 0.5139, 0.4043, 0.6774], ["O", 0.6544, 0.5272, 0.002], ["O", 0.4077, 0.5949, 0.8342], ["O", 0.6032, 0.8057, 0.4305], ["O", 0.4013, 0.3027, 0.1977], ["Y", 0.7028, 0.8551, 0.8388], ["Si", 0.4174, 0.7421, 0.1941], ["Y", 0.594, 0.996, 0.0898], ["Si", 0.7318, 0.0459, 0.6588], ["O", 0.8868, 0.4876, 0.9467], ["Si", 0.7065, 0.8449, 0.5571], ["N", 0.3938, 0.9869, 0.0194], ["Y", 0.8081, 0.0242, 0.3386], ["O", 0.7455, 0.6635, 0.751], ["N", 0.8128, 0.7345, 0.5272], ["O", 0.1887, 0.8549, 0.5551], ["Y", 0.1434, 0.6787, 0.1223], ["Y", 0.8028, 0.1571, 0.9202], ["O", 0.209, 0.9747, 0.36], ["Y", 0.2755, 0.9367, 0.179], ["N", 0.6962, 0.9946, 0.5112], ["N", 0.0804, 0.2777, 0.1173]]}, "run_times": ["r²SCAN and HSE06 on the channel's crystal in our DFT code (8 atoms): 279 s on 16 vCPUs (AMD EPYC).", "melt, quench and vibrations of the glass with PET-MAD, 6 runs (107 atoms): 1,615 to 1,729 s each on 4 vCPUs (Intel Xeon).", "r²SCAN relaxation of the glass in our DFT code, 6 runs (107 atoms): 178 to 528 s each on 16 vCPUs (AMD EPYC, Intel Xeon).", "levels of the glass in our DFT code, once with HSE06 and twice with dielectric-dependent PBE0, 6 runs (107 atoms): 208 to 391 s each on 16 vCPUs (AMD EPYC, Intel Xeon).", "melt and quench of the insulator on the channel with PET-MAD, 10 runs (245 atoms): 711 to 1,423 s each on 16 vCPUs (Intel Xeon).", "r²SCAN relaxation of the stack in our DFT code, 10 runs (245 atoms): 233 to 902 s each on 16 vCPUs (AMD EPYC, Intel Xeon)."]}